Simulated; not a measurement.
{"formula": "SrZnOSe", "space_group": "Cmc2_1", "property": "relaxed structure and formation energy", "method": {"name": "r²SCAN", "program": "dft", "known_error": "On compounds other than oxides and halides in our tests, it missed measured formation enthalpies by 0.06 eV per atom and volumes by 1.6% on average. Its competing phases and elements may have used any of our builds. Put on one zero, their energies agreed within 0.13 meV per atom in nine of ten, but about one magnetic run in fifty ended in another state."}, "notes": ["A learned potential took the relaxation's first steps, and DFT finished it. No distortion of lower symmetry was looked for, except any that an order of spins or orbitals brings, so the crystal may be unstable against one.", "The hull is built from a list of measured and predicted phases of these elements, in the same method. Most of those were relaxed by a learned potential and then loosely by DFT, which in a few left the potential's cell as it was.", "The gap in r²SCAN is typically 20 to 30% too narrow, by our tests."], "structure": {"cell": {"a": 4.055, "b": 13.526, "c": 6.13}, "sites": [["Sr", "4a", 0, 0.1484, 0], ["Zn", "4a", 0, 0.4393, 0.0967], ["O", "4a", 0, 0.4432, 0.4184], ["Se", "4a", 0, 0.1629, 0.4999]], "relaxed_in": "r²SCAN", "before_relaxation": {"source": "a calculated one from the Open Quantum Materials Database", "space_group": "Cmc2_1", "cell": {"a": 4.05, "b": 13.682, "c": 6.146}, "sites": [["Sr", "4a", 0, 0.1486, 0], ["Zn", "4a", 0, 0.4383, 0.0953], ["O", "4a", 0, 0.4424, 0.4211], ["Se", "4a", 0, 0.1641, 0.4999]]}}, "values": {"formation_energy_eV_per_atom": -1.985, "energy_above_hull_meV_per_atom": 21, "cohesive_energy_eV_per_atom": 4.14, "band_gap_eV": 2.63, "gap_is_direct": true, "least_direct_gap_eV": 2.63, "density_g_per_cm3": 4.9, "volume_Å3_per_atom": 21.01, "magnetic_order": "none", "dimensions_of_bonding": 3, "is_polar": true, "nearest_neighbours_Å": {"Zn–O": 1.93, "Sr–O": 2.43, "Zn–Se": 2.52}, "neighbours": {"Sr": "2 O at 2.43 Å (113° apart) and 4 Se (2 at 3.07 and 2 at 3.26 Å) [SrO₂Se₄ octahedron, angles 77 to 113°]", "Zn": "2 O at 1.93 and 1.97 Å (123° apart) and 2 Se at 2.52 Å [ZnO₂Se₂ tetrahedron, angles 104 to 123°]", "O": "2 Zn at 1.93 and 1.97 Å (126° apart) and 2 Sr at 2.43 Å", "Se": "2 Zn at 2.52 Å (107° apart) and 4 Sr (2 at 3.07 and 2 at 3.26 Å)"}, "shortest_distances_of_other_pairs_Å": {"Sr–Zn": 3.41, "Zn–Zn": 3.48}, "lowest_mixture_of_other_formulas": [{"formula": "ZnO", "space_group": "P6_3mc", "share_of_atoms": 0.5, "formation_energy_eV_per_atom": -1.636, "structure_is_from": "the Materials Project"}, {"formula": "SrSe", "space_group": "Fm-3m", "share_of_atoms": 0.5, "formation_energy_eV_per_atom": -2.376, "structure_is_from": "the Materials Project"}], "energy_above_that_mixture_meV_per_atom": 21}, "notes_on_the_results": {"notes": ["Through its 2 O and 4 Se, Sr shares edges with 6 Sr and 3 Zn, and corners with 2 Sr (Sr–Se–Sr 173°) and 6 Zn. Through its 2 O and 2 Se, Zn shares edges with 3 Sr, and corners with 6 Sr and 4 Zn (Zn–O/Se–Zn 107 to 126°).", "The formation energy is relative to fcc Sr (ferromagnetic in r²SCAN, unlike the real metal; the moments lower that metal by about 8 meV per Sr atom), hcp Zn, O₂ molecules and trigonal Se.", "Another structure of this formula, one from OQMD in space group P6_3mc, lies 21 meV per atom below the crystal. That structure has a formation energy of −2.006 eV per atom and 20.7 Å³ per atom, and is listed with 8 atoms in its primitive cell. On its own mesh of k-points, that structure's gap is 2.6 eV in r²SCAN.", "No moments survive from a start with parallel spins.", "The band gap is direct, at Γ."]}, "run_times": {"relaxation_and_ground_state": ["The learned potential PET-MAD, first guess at the structure, which DFT may not use (8 atoms): 14 s on 4 vCPUs (AMD EPYC).", "r²SCAN single point, 2 runs (8 atoms): 13 s (72 k-points, spin-polarised) and 19 s (216 k-points) on 4 vCPUs (AMD EPYC).", "r²SCAN relaxation (8 atoms, 72 k-points, 5 steps): 13 s on 4 vCPUs (AMD EPYC).", "r²SCAN single point with band energies, 2 runs (8 atoms, 72 k-points): 9 s (bands at 4 k-points) and 22 s (bands at 82 k-points) on 4 vCPUs (AMD EPYC).", "Together these used 6.0 vCPU-minutes."]}}